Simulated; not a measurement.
{"formula": "Rb3Li2F5", "space_group": "I4/mmm", "property": "effective masses", "method": {"name": "r²SCAN without spin–orbit coupling or phonons, as the bare bands' conductivity masses, averaged over each edge's carriers at 300 K", "program": "The DFT code and BoltzTraP2 26.3.1", "known_error": "We have no test on bands as narrow as its holes', whose masses depend strongly on the functional, and whose real carriers often hop as small polarons, while in our tests the electrons' masses of 12 semiconductors were 8% off HSE06's."}, "notes": ["A carrier's mass is the harmonic mean over directions.", "The distance to the next band is the least at one k-point, among the states within 0.1 eV of the edge.", "Values are capped at 50 mₑ. A heavier mass is only rough, and the interpolation's noise can make it far too light.", "Coordinates of k are in the reciprocal axes of the conventional cell.", "The remaining notes are on the crystal's structure and ground state.", "The gap of a halide in r²SCAN is typically 25 to 35% too narrow, by our tests."], "values": {"electron_mass_mₑ": 0.58, "electron_masses_by_direction_mₑ": {"in the ab plane": 0.52, "along c": 0.76}, "electron_density_of_states_mass_mₑ": 0.58, "effective_density_of_conduction_states_at_300_K_per_cm3": 1.1e+19, "conduction_bottom_at": "Γ", "distance_to_the_next_conduction_band_eV": 1.23, "hole_mass_mₑ": 3.2, "hole_masses_by_direction_mₑ": {"in the ab plane": 2.1, "along c": "over 50"}, "hole_density_of_states_mass_mₑ": 10, "effective_density_of_valence_states_at_300_K_per_cm3": 8.5e+20, "valence_top_at": "zone-boundary point k = (0.5, 0.5, 0)", "distance_to_the_next_valence_band_eV": 0.0}, "structure": {"cell": {"a": 3.912, "c": 21.05}, "sites": [["Rb", "2a", 0, 0, 0], ["Rb", "4e", 0, 0, 0.3644], ["Li", "4e", 0, 0, 0.2226], ["F", "2b", 0, 0, 0.5], ["F", "4d", 0, 0.5, 0.25], ["F", "4e", 0, 0, 0.1339]], "relaxed_in": "r²SCAN", "starting_structure": "a calculated one from the Open Quantum Materials Database"}, "ground_state": {"method": "r²SCAN", "program": "dft", "energy_above_hull_meV_per_atom": 11, "magnetic_order": "none"}, "notes_on_the_results": {"notes": ["Holes, whose edge lies at the zone-boundary point k = (0.5, 0.5, 0): 2.12 mₑ in the ab plane and over 8500 along c, with a harmonic mean of 3.17. Their density-of-states mass, with all bands and valleys, is 10.5 mₑ. Two bands meet at the edge, to within 5 meV.", "The remaining notes are on the crystal's structure and ground state.", "The crystal's relaxation began in space group Fmm2 with 10 atoms in the primitive cell, and ended within 0.03 Å of the higher symmetry of space group I4/mmm."]}, "run_times": {"this_property": ["r²SCAN single point with band energies, 2 runs (10 atoms, 64 k-points): 7 s (bands at 1 k-point) and 9 s (bands at 70 k-points) on 4 vCPUs (AMD EPYC).", "r²SCAN single point with band energies, 4 runs (10 atoms, 64 k-points): from 10 s to 34 s (both of those: bands at 320 k-points) on 16 vCPUs (Intel Xeon), summing to 73 s.", "BoltzTraP2, band interpolation and Boltzmann transport (10 atoms, 10 bands, 570 irreducible k-points): 7 s on 4 vCPUs (AMD EPYC).", "Together these used 21 vCPU-minutes."]}}